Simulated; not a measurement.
{"formula": "CuScSe2", "space_group": "P2_1/c", "property": "effective masses", "method": {"name": "r²SCAN without spin–orbit coupling or phonons, as the bare bands' conductivity masses, averaged over each edge's carriers at 300 K", "program": "The DFT code and BoltzTraP2 26.3.1", "known_error": "In our tests against HSE06 with spin–orbit coupling, r²SCAN's mean masses were 8% off for the electrons of 12 semiconductors and 13% off for the holes of nine, which were mostly too light."}, "notes": ["A carrier's mass is the harmonic mean over directions.", "The distance to the next band is the least at one k-point, among the states within 0.1 eV of the edge.", "Coordinates of k are in the reciprocal axes of the conventional cell.", "The remaining notes are on the crystal's structure and ground state.", "r²SCAN puts Cu's and Ag's filled d levels too high, so such a compound's gap is typically 0.6 to 1.1 eV too narrow, and can close."], "values": {"electron_mass_mₑ": 1.0, "electron_masses_by_direction_mₑ": {"along b": 0.62, "at 19° from the normal to the ab plane": 1.2, "at 19° from a": 2.1}, "electron_density_of_states_mass_mₑ": 1.8, "effective_density_of_conduction_states_at_300_K_per_cm3": 5.9e+19, "conduction_bottom_at": "zone-boundary point k = (0.5, 0, 0)", "distance_to_the_next_conduction_band_eV": 0.0, "hole_mass_mₑ": 0.6, "hole_masses_by_direction_mₑ": {"at 10° from c": 0.45, "along b": 0.58, "at 10° from the normal to the bc plane": 0.92}, "hole_density_of_states_mass_mₑ": 0.93, "effective_density_of_valence_states_at_300_K_per_cm3": 2.3e+19, "valence_top_at": "Γ", "distance_to_the_next_valence_band_eV": 0.0}, "structure": {"cell": {"a": 9.222, "b": 7.77, "c": 12.672, "beta": 132.96}, "sites": [["Cu", "4e", 0.1686, 0.0017, 0.3953], ["Cu", "4e", 0.3283, 0.2489, 0.3541], ["Sc", "4e", 0.001, 0.2432, 0.5056], ["Sc", "4e", 0.4958, 0.4989, 0.2402], ["Se", "4e", 0.1614, 0.504, 0.7004], ["Se", "4e", 0.1695, 0.5053, 0.2081], ["Se", "4e", 0.3342, 0.7468, 0.5425], ["Se", "4e", 0.3332, 0.2422, 0.0481]], "relaxed_in": "r²SCAN", "starting_structure": "a calculated one from the Alexandria database"}, "ground_state": {"method": "r²SCAN", "program": "dft", "energy_above_hull_meV_per_atom": 0, "magnetic_order": "none"}, "run_times": {"this_property": ["r²SCAN single point with band energies, 6 runs (32 atoms, 36 k-points): from 34 s (bands at 32 k-points) to 5.6 min (bands at 320 k-points) on 16 vCPUs, summing to 17 min.", "BoltzTraP2, band interpolation and Boltzmann transport (32 atoms, 9 bands, 723 irreducible k-points): 16 s on 4 vCPUs (AMD EPYC).", "Together these used 4.5 vCPU-hours."]}}